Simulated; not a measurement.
{"formula": "Lu2Zr2O7", "space_group": "C2/m", "property": "infrared spectrum", "method": {"name": "r²SCAN, from the harmonic vibrations at Γ and the Born charges", "program": "dft", "known_error": "In our tests of r²SCAN on 200 measured infrared and Raman lines of 41 crystals, half of the frequencies were within 1.6% and nine in ten within 7%, soft ones worst, but no intensity was compared with a measurement."}, "notes": ["By symmetry, the optical modes are 8Ag + 7Bg, seen in Raman spectra alone; and 6Au + 9Bu, seen in infrared spectra alone.", "Only a few kinds of bond are examined in naming a mode's motion, so it may also stretch others.", "The lines are at their harmonic, transverse frequencies. Stability away from Γ wasn't calculated. Intensities are areas, averaged over directions and for a mole of the formula as it's written. A relative one has the largest as 100, and is null where symmetry forbids the line. Brackets give the direction of the field that is absorbed. Only the main shares of the kinetic energy are given.", "The remaining notes are on the crystal's structure and ground state.", "The gap in r²SCAN is typically 20 to 30% too narrow, by our tests."], "caution": "Some of these results are doubtful; see the notes after them.", "structure": {"cell": {"a": 6.856, "b": 9.274, "c": 5.538, "beta": 100}, "sites": [["Lu", "4g", 0, 0.3102, 0], ["Zr", "4i", 0.2572, 0, 0.3993], ["O", "2c", 0, 0, 0.5], ["O", "4i", 0.4422, 0, 0.7356], ["O", "8j", 0.2323, 0.1775, 0.1991]], "relaxed_in": "r²SCAN", "starting_structure": "a calculated one from the Alexandria database"}, "values": {"infrared_active_lines": 15, "strongest_line_cm-1": 504, "its_intensity_km_per_mol": 2287, "total_intensity_km_per_mol": 10979, "highest_polar_longitudinal_frequency_cm-1": 936, "lines": [{"frequency_cm-1": 63, "symmetry": "Bg", "relative_intensity": null, "raman_active": true, "kinetic_energy": "O 52%, Zr 42%"}, {"frequency_cm-1": 100, "symmetry": "Bu (⊥ b)", "relative_intensity": 4, "raman_active": false, "kinetic_energy": "O 77%"}, {"frequency_cm-1": 109, "symmetry": "Au (∥ b)", "relative_intensity": 3, "raman_active": false, "kinetic_energy": "O 84%"}, {"frequency_cm-1": 114, "symmetry": "Bg", "relative_intensity": null, "raman_active": true, "kinetic_energy": "Lu 98%"}, {"frequency_cm-1": 138, "symmetry": "Bu (⊥ b)", "relative_intensity": 0, "raman_active": false, "kinetic_energy": "Zr 52%, Lu 34%"}, {"frequency_cm-1": 138, "symmetry": "Ag", "relative_intensity": null, "raman_active": true, "kinetic_energy": "Lu 82%"}, {"frequency_cm-1": 142, "symmetry": "Bg", "relative_intensity": null, "raman_active": true, "kinetic_energy": "Lu 80%, O 19%"}, {"frequency_cm-1": 196, "symmetry": "Au (∥ b)", "relative_intensity": 2, "raman_active": false, "kinetic_energy": "O 88%"}, {"frequency_cm-1": 215, "symmetry": "Bu (⊥ b)", "relative_intensity": 2, "raman_active": false, "kinetic_energy": "O 67%, Zr 28%"}, {"frequency_cm-1": 219, "symmetry": "Ag", "relative_intensity": null, "raman_active": true, "kinetic_energy": "Zr 62%, O 23%"}, {"frequency_cm-1": 221, "symmetry": "Au (∥ b)", "relative_intensity": 0, "raman_active": false, "kinetic_energy": "Zr 44%, O 33%, Lu 23%"}, {"frequency_cm-1": 248, "symmetry": "Bu (⊥ b)", "relative_intensity": 26, "raman_active": false, "kinetic_energy": "O 57%, Lu 29%"}, {"frequency_cm-1": 278, "symmetry": "Ag", "relative_intensity": null, "raman_active": true, "kinetic_energy": "O 76%, Zr 23%"}, {"frequency_cm-1": 290, "symmetry": "Bg", "relative_intensity": null, "raman_active": true, "kinetic_energy": "O 47%, Zr 43%"}, {"frequency_cm-1": 324, "symmetry": "Au (∥ b)", "relative_intensity": 19, "raman_active": false, "kinetic_energy": "O 96%"}, {"frequency_cm-1": 331, "symmetry": "Bu (⊥ b)", "relative_intensity": 87, "raman_active": false, "kinetic_energy": "O 79%"}, {"frequency_cm-1": 332, "symmetry": "Ag", "relative_intensity": null, "raman_active": true, "kinetic_energy": "Zr 77%, O 21%", "motion": "stretches Zr–O"}, {"frequency_cm-1": 337, "symmetry": "Bg", "relative_intensity": null, "raman_active": true, "kinetic_energy": "O 92%"}, {"frequency_cm-1": 344, "symmetry": "Ag", "relative_intensity": null, "raman_active": true, "kinetic_energy": "O 91%"}, {"frequency_cm-1": 367, "symmetry": "Bu (⊥ b)", "relative_intensity": 17, "raman_active": false, "kinetic_energy": "O 97%"}, {"frequency_cm-1": 404, "symmetry": "Bg", "relative_intensity": null, "raman_active": true, "kinetic_energy": "O 99%"}, {"frequency_cm-1": 451, "symmetry": "Ag", "relative_intensity": null, "raman_active": true, "kinetic_energy": "O 92%"}, {"frequency_cm-1": 488, "symmetry": "Au (∥ b)", "relative_intensity": 48, "raman_active": false, "kinetic_energy": "O 88%"}, {"frequency_cm-1": 504, "symmetry": "Bu (⊥ b)", "relative_intensity": 100, "raman_active": false, "kinetic_energy": "O 80%, Zr 20%", "motion": "stretches Zr–O"}, {"frequency_cm-1": 587, "symmetry": "Ag", "relative_intensity": null, "raman_active": true, "kinetic_energy": "O 93%", "motion": "stretches Zr–O"}, {"frequency_cm-1": 622, "symmetry": "Au (∥ b)", "relative_intensity": 69, "raman_active": false, "kinetic_energy": "O 94%", "motion": "stretches Zr–O"}, {"frequency_cm-1": 622, "symmetry": "Bu (⊥ b)", "relative_intensity": 48, "raman_active": false, "kinetic_energy": "O 95%", "motion": "stretches Zr–O"}, {"frequency_cm-1": 667, "symmetry": "Bg", "relative_intensity": null, "raman_active": true, "kinetic_energy": "O 90%", "motion": "stretches Zr–O"}, {"frequency_cm-1": 764, "symmetry": "Ag", "relative_intensity": null, "raman_active": true, "kinetic_energy": "O 98%", "motion": "stretches Zr–O"}, {"frequency_cm-1": 855, "symmetry": "Bu (⊥ b)", "relative_intensity": 53, "raman_active": false, "kinetic_energy": "O 98%", "motion": "stretches Zr–O"}]}, "ground_state": {"method": "r²SCAN", "program": "dft", "energy_above_hull_meV_per_atom": 133, "magnetic_order": "none"}, "notes_on_the_results": {"notes": ["The second strongest line, at 331 cm⁻¹, is 87% as strong as the strongest, so a small error could make them change places.", "The Born charges, as means over directions and each element's atoms, are 3.69 for Lu, 4.61 for Zr and −2.37 for O. A line's dipole needn't follow from the mean Born charges, since their principal values run from −5.66 to −1.00 for O.", "The remaining notes are on the crystal's structure and ground state.", "Another structure of this formula, one built by analogy with a form of Gd₂Zr₂O₇, in space group Fd-3m, lies 26 meV per atom below the crystal."]}, "run_times": {"this_property": ["r²SCAN DFPT Γ-point phonons, permittivity and Born charges with their ground state (11 atoms, 60 k-points, further k-points of its own for the field's response): 44 s on 4 vCPUs (AMD EPYC 9R45)."]}}